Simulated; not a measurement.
{"formula": "ScMg5Ga6", "space_group": "Immm", "property": "Bader charges", "method": {"name": "r²SCAN, with Bader's analysis of the density", "program": "our DFT code", "known_error": "In our tests on over 100 crystals, our DFT code's and VASP's mean charges of an element differed by 0.01 e in the median, and by about 0.3 e at most, in perchlorates, where our DFT code's match a calculation with all the electrons."}, "notes": ["Sites are numbered by element in the order of the structure's list, and are given only where an element's atoms differ by 0.05 e or more.", "A Bader charge is not an oxidation state: in a salt it's usually smaller, and in an alloy it also counts how the atoms share the space.", "Our own script averages the atoms' charges, and gives any maximum of the density on a bond between two like atoms of a non-metal or metalloid to those atoms.", "Electrons between the atoms, as in an electride, count as an atom's unless the density has a maximum there."], "structure": {"cell": {"a": 4.256, "b": 8.035, "c": 12.869}, "sites": [["Sc", "2a", 0, 0, 0], ["Mg", "2d", 0.5, 0, 0.5], ["Mg", "4i", 0, 0, 0.3342], ["Mg", "4j", 0.5, 0, 0.1715], ["Ga", "4h", 0, 0.2553, 0.5], ["Ga", "8l", 0, 0.2467, 0.167]], "relaxed_in": "r²SCAN", "starting_structure": "a calculated one from the Alexandria database"}, "values": {"mean_charges_e": {"Sc": 1.37, "Mg": 1.52, "Ga": -1.49}, "charges_of_unlike_sites_e": {"Ga1": -1.44, "Ga2": -1.52}, "mean_basin_volumes_Å3": {"Sc": 12.3, "Mg": 6.6, "Ga": 29.1}}, "ground_state": {"method": "r²SCAN", "program": "our DFT code", "energy_above_hull_meV_per_atom": 57, "magnetic_order": "none"}, "run_times": {"this_property": ["Our DFT code, r²SCAN single point with Bader charges (12 atoms, 384 k-points): 37 s on 4 vCPUs (AMD EPYC)."]}}